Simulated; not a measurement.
{"material": "amorphous Nb₀.₈Y₀.₂O₂.₃ on monolayer WSe₂", "family": "amorphous insulators on monolayer channels", "design": {"channel": "WSe2", "host": "Nb", "guest": "Y", "share": 0.2, "nitrogen": 0}, "what": "one cell of amorphous Nb₀.₈Y₀.₂O₂.₃", "formula": "Nb24Y6O69", "method": "Quenched from the melt with the learned potential PET-MAD, which also gave the vibrations, and relaxed with its cell in r²SCAN (our DFT code). The gap with vibrations is from one snapshot, so its difference from the gap at rest is noisy. A gap is at Γ. It passes over one filled level for every 20 anions, and up to as many empty ones that are spread over fewer than ten atoms. Our DFT code is version 0.2.0, and VASP is version 6.6.1, in our patched build r10. PET-MAD gives forces in two ways, as the gradient of its energy and by a quicker direct prediction, which needn't agree with it. This cell was quenched with the gradient, and the glasses in the method's own check against measurements with the direct forces. The optical permittivity is from r²SCAN in VASP.", "check_against_measurements": {"summary": "This method failed its check, against 20 barriers for holes by photoemission on MoS₂ and WS₂ of one or more layers. A change of insulator was 1.31 eV off (root mean square), where 0.5 was allowed and predicting no change gives 1.28. The values were 1.0 eV off, and the worst, one each of TiO₂ and ZnO, 2.5 eV. Three changes of channel on silica were 0.95 eV off, against 0.57. Six conduction edges by internal photoemission were from 0.4 eV too low to 1.4 eV too high. These figures are from before hydrogen was tethered to the anions in the melt. The channel's gap, which the barrier for electrons subtracts, is unchecked, as are the density, the permittivity and the bonds.", "properties": {}}, "caveats": ["By our own rule, a cell is partly crystallised if its cations' strongest Bragg peak is over half a perfect crystal's. Glassy ones have 0.15 to 0.4 of it, and some lie between.", "The hybrid's gaps of these glasses can miss those of real films by about 2 eV either way. Silica's is 9.9 eV against a measured 8.9 (Afanas'ev and Stesmans, 2000)."], "quench_ps": 13.8, "partly_crystallised": false, "density_g_cm3": 4.173, "optical_permittivity_zz": 4.176, "gap_ev": {"r2scan": 3.459, "hse06": 4.483, "dielectric_dependent_pbe0": 5.151, "dielectric_dependent_pbe0_with_vibrations": 4.986}, "cations": {"Nb": {"anions_around": 5.417, "median_bond_angstrom": 1.939}, "Y": {"anions_around": 6.833, "median_bond_angstrom": 2.288}}, "largest_force_left_ev_angstrom": 0.036, "structure_from_learned_potential": {"lattice_angstrom": [[11.569, 0.0, 0.0], [0.0, 11.569, 0.0], [0.0, 0.0, 11.569]], "sites_fractional": [["O", 0.1205, 0.0672, 0.8447], ["Nb", 0.6574, 0.7115, 0.8704], ["Nb", 0.5351, 0.8925, 0.6763], ["O", 0.8054, 0.744, 0.4924], ["O", 0.1391, 0.9628, 0.0556], ["O", 0.4493, 0.9309, 0.5509], ["O", 0.6206, 0.5395, 0.9675], ["Nb", 0.3567, 0.9325, 0.4016], ["O", 0.5001, 0.9659, 0.0703], ["O", 0.2821, 0.1452, 0.7036], ["Nb", 0.2826, 0.2181, 0.5581], ["O", 0.3754, 0.1501, 0.1886], ["O", 0.999, 0.7618, 0.8974], ["O", 0.0419, 0.3962, 0.33], ["O", 0.7949, 0.6444, 0.7926], ["Nb", 0.3465, 0.7349, 0.8359], ["O", 0.8915, 0.204, 0.8991], ["O", 0.0392, 0.4953, 0.8519], ["Nb", 0.0727, 0.9162, 0.9131], ["O", 0.4866, 0.6948, 0.9242], ["O", 0.6047, 0.5053, 0.1971], ["Nb", 0.9355, 0.6615, 0.4717], ["O", 0.7916, 0.2267, 0.1085], ["O", 0.8567, 0.4345, 0.2073], ["Y", 0.2435, 0.7036, 0.5357], ["O", 0.2345, 0.5422, 0.4316], ["O", 0.7823, 0.6958, 0.0024], ["O", 0.8443, 0.4485, 0.9417], ["Nb", 0.9027, 0.6354, 0.9176], ["O", 0.4215, 0.3015, 0.5665], ["Nb", 0.9946, 0.5211, 0.2038], ["O", 0.1735, 0.3578, 0.6443], ["O", 0.9659, 0.6418, 0.3112], ["O", 0.3669, 0.3789, 0.2764], ["O", 0.6015, 0.3214, 0.7801], ["O", 0.5967, 0.7439, 0.7177], ["O", 0.3046, 0.5691, 0.8428], ["Nb", 0.9728, 0.347, 0.932], ["O", 0.2225, 0.8146, 0.8919], ["O", 0.1005, 0.2801, 0.8401], ["O", 0.0552, 0.7546, 0.5259], ["Y", 0.7167, 0.3999, 0.0813], ["Nb", 0.1802, 0.4681, 0.7665], ["O", 0.4128, 0.1243, 0.9001], ["O", 0.9244, 0.9735, 0.9525], ["Nb", 0.531, 0.0124, 0.9196], ["Nb", 0.2152, 0.0765, 0.1592], ["O", 0.6803, 0.9157, 0.5836], ["Nb", 0.5571, 0.3716, 0.6292], ["O", 0.1906, 0.2966, 0.4401], ["O", 0.0783, 0.1114, 0.5928], ["Nb", 0.2159, 0.4282, 0.3297], ["O", 0.3231, 0.1024, 0.4616], ["O", 0.3986, 0.5254, 0.0643], ["Y", 0.9423, 0.2466, 0.2345], ["O", 0.0223, 0.3445, 0.0802], ["O", 0.9251, 0.2819, 0.6817], ["O", 0.6994, 0.8511, 0.3219], ["O", 0.5289, 0.3168, 0.0646], ["O", 0.1648, 0.5863, 0.6686], ["Y", 0.7236, 0.1673, 0.7695], ["Nb", 0.7664, 0.9184, 0.4537], ["O", 0.6582, 0.2005, 0.5893], ["Y", 0.0121, 0.3495, 0.523], ["O", 0.6688, 0.1013, 0.9423], ["Nb", 0.2618, 0.1894, 0.8661], ["O", 0.358, 0.7485, 0.6791], ["Nb", 0.5279, 0.5999, 0.0983], ["Nb", 0.9985, 0.1505, 0.7395], ["O", 0.2265, 0.1763, 0.0228], ["Nb", 0.0654, 0.9396, 0.5712], ["Nb", 0.8247, 0.0706, 0.0532], ["Nb", 0.703, 0.236, 0.4397], ["O", 0.7303, 0.0732, 0.4052], ["O", 0.1234, 0.1671, 0.2413], ["O", 0.5876, 0.0317, 0.7479], ["O", 0.9307, 0.0684, 0.1666], ["Nb", 0.4695, 0.275, 0.2062], ["O", 0.8758, 0.0578, 0.7216], ["O", 0.9385, 0.5201, 0.5395], ["Y", 0.4621, 0.4501, 0.8838], ["O", 0.4406, 0.896, 0.8233], ["O", 0.0586, 0.8986, 0.7202], ["O", 0.9838, 0.5936, 0.065], ["O", 0.5946, 0.2488, 0.3092], ["Nb", 0.5902, 0.8994, 0.2032], ["O", 0.2121, 0.907, 0.5151], ["O", 0.4942, 0.4991, 0.6947], ["O", 0.4959, 0.9696, 0.3127], ["O", 0.6539, 0.8624, 0.9081], ["O", 0.1647, 0.5111, 0.1992], ["O", 0.3084, 0.3452, 0.8427], ["O", 0.5348, 0.7533, 0.1667], ["O", 0.6522, 0.3967, 0.4998], ["O", 0.2611, 0.9616, 0.2696], ["O", 0.9292, 0.9459, 0.4758], ["O", 0.7201, 0.9715, 0.1289], ["O", 0.8592, 0.2681, 0.4163], ["O", 0.3561, 0.7769, 0.399]]}, "structure_after_r2scan": {"lattice_angstrom": [[11.489, -0.025, 0.04], [-0.025, 11.425, -0.08], [0.04, -0.08, 11.724]], "sites_fractional": [["O", 0.1222, 0.0725, 0.8463], ["Nb", 0.6595, 0.7087, 0.8773], ["Nb", 0.5312, 0.8866, 0.6746], ["O", 0.7985, 0.7381, 0.4854], ["O", 0.1413, 0.9635, 0.0509], ["O", 0.4465, 0.9264, 0.5496], ["O", 0.6213, 0.5399, 0.975], ["Nb", 0.3538, 0.933, 0.4007], ["O", 0.4967, 0.9687, 0.071], ["O", 0.2841, 0.1454, 0.7044], ["Nb", 0.2817, 0.218, 0.5619], ["O", 0.3774, 0.1534, 0.1882], ["O", 0.0028, 0.7601, 0.8943], ["O", 0.0434, 0.3948, 0.3289], ["O", 0.7967, 0.6387, 0.7958], ["Nb", 0.3493, 0.7341, 0.833], ["O", 0.8957, 0.2011, 0.8959], ["O", 0.0375, 0.4973, 0.8579], ["Nb", 0.0751, 0.917, 0.9106], ["O", 0.4859, 0.6872, 0.9227], ["O", 0.5922, 0.5042, 0.1991], ["Nb", 0.9325, 0.658, 0.4721], ["O", 0.7989, 0.2323, 0.1001], ["O", 0.8581, 0.4374, 0.2111], ["Y", 0.2403, 0.7041, 0.5398], ["O", 0.2293, 0.5421, 0.437], ["O", 0.7841, 0.6985, 0.9991], ["O", 0.8439, 0.4484, 0.9456], ["Nb", 0.9071, 0.6318, 0.9152], ["O", 0.4224, 0.3029, 0.5688], ["Nb", 0.9985, 0.5252, 0.2031], ["O", 0.1747, 0.3544, 0.6445], ["O", 0.9727, 0.6442, 0.3154], ["O", 0.3687, 0.3838, 0.2763], ["O", 0.6008, 0.3209, 0.7797], ["O", 0.6025, 0.7447, 0.725], ["O", 0.3058, 0.5665, 0.8391], ["Nb", 0.973, 0.3466, 0.9371], ["O", 0.2234, 0.8127, 0.8878], ["O", 0.1018, 0.2878, 0.84], ["O", 0.0486, 0.7525, 0.5367], ["Y", 0.7176, 0.4056, 0.0878], ["Nb", 0.1797, 0.4647, 0.7694], ["O", 0.4126, 0.1211, 0.8992], ["O", 0.925, 0.9726, 0.948], ["Nb", 0.5328, 0.0083, 0.922], ["Nb", 0.2183, 0.0781, 0.1582], ["O", 0.6748, 0.9109, 0.5796], ["Nb", 0.5606, 0.372, 0.6288], ["O", 0.1933, 0.2961, 0.4406], ["O", 0.0799, 0.1147, 0.5916], ["Nb", 0.2164, 0.4279, 0.3321], ["O", 0.3225, 0.0999, 0.4653], ["O", 0.3918, 0.5218, 0.0598], ["Y", 0.9435, 0.2486, 0.2327], ["O", 0.0266, 0.3496, 0.082], ["O", 0.9268, 0.2843, 0.6828], ["O", 0.7003, 0.8494, 0.3142], ["O", 0.5335, 0.315, 0.0644], ["O", 0.1629, 0.5832, 0.6729], ["Y", 0.7205, 0.1646, 0.7649], ["Nb", 0.7614, 0.9134, 0.4505], ["O", 0.6589, 0.2036, 0.5884], ["Y", 0.013, 0.3453, 0.521], ["O", 0.6708, 0.1, 0.9386], ["Nb", 0.2636, 0.1876, 0.8676], ["O", 0.3649, 0.7477, 0.677], ["Nb", 0.519, 0.5994, 0.0996], ["Nb", 0.9991, 0.1523, 0.7386], ["O", 0.2276, 0.1792, 0.0232], ["Nb", 0.0603, 0.9392, 0.5725], ["Nb", 0.8262, 0.0725, 0.049], ["Nb", 0.7026, 0.2367, 0.4379], ["O", 0.7251, 0.0709, 0.4074], ["O", 0.1254, 0.1696, 0.2398], ["O", 0.586, 0.0265, 0.7479], ["O", 0.9327, 0.0679, 0.1604], ["Nb", 0.4735, 0.2799, 0.2051], ["O", 0.8767, 0.0567, 0.7159], ["O", 0.933, 0.5146, 0.5359], ["Y", 0.4668, 0.4495, 0.8812], ["O", 0.4402, 0.8919, 0.8262], ["O", 0.0611, 0.9051, 0.722], ["O", 0.9803, 0.5997, 0.0689], ["O", 0.6013, 0.2515, 0.3036], ["Nb", 0.5887, 0.903, 0.2024], ["O", 0.2057, 0.9084, 0.5124], ["O", 0.5012, 0.5019, 0.6969], ["O", 0.4957, 0.9713, 0.3144], ["O", 0.6495, 0.8617, 0.9175], ["O", 0.1675, 0.5136, 0.2033], ["O", 0.3107, 0.3449, 0.8418], ["O", 0.5275, 0.7563, 0.1654], ["O", 0.6523, 0.3976, 0.4968], ["O", 0.2612, 0.9632, 0.2679], ["O", 0.924, 0.9446, 0.4774], ["O", 0.7164, 0.9823, 0.1306], ["O", 0.8603, 0.2651, 0.4145], ["O", 0.3487, 0.7754, 0.3988]]}, "run_times": ["r²SCAN and HSE06 on the channel in our DFT code, 2 runs (3 to 12 atoms): 24 to 45 s each on 16 vCPUs (AMD EPYC, Intel Xeon).", "melt and quench of the film with PET-MAD, 16 runs (131 atoms): 2,088 to 4,476 s each on 4 vCPUs (AMD EPYC).", "relaxation of the sheet on the film with PET-MAD and D3, 16 runs (167 atoms): 264 to 765 s each on 4 vCPUs (AMD EPYC, Intel Xeon).", "r²SCAN+rVV10 relaxation of the stack in our DFT code, 16 runs (167 atoms): 78 to 166 s each on 16 vCPUs (AMD EPYC).", "melt, quench and vibrations of the glass with PET-MAD, on its energy's gradient, 6 runs (99 atoms): 3,350 to 3,581 s each on 4 vCPUs (AMD EPYC).", "r²SCAN relaxation of the glass in our DFT code, 6 runs (99 atoms): 157 to 786 s each on 16 vCPUs (AMD EPYC, Intel Xeon).", "levels of the glass in our DFT code, once with HSE06 and twice with dielectric-dependent PBE0, 6 runs (99 atoms): 423 to 667 s each on 16 vCPUs (Intel Xeon)."]}